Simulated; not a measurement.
{"material": "amorphous SiO₂/largely crystalline HfO₂ with an oxide layer of 50% Bi and 50% Ge", "family": "dipole layers between amorphous silica and largely crystalline hafnia", "design": {"dopant": "Ge", "codopant": "Bi", "share": 50}, "added_cations_1e14_per_cm2": {"Bi": 3.63, "Ge": 3.63}, "method": "Learned potentials made this structure. NEP89 quenched the two films, and PET-MAD relaxed them, and then, with every mass set to 25 u, melted the middle of the stack at 5000 K, held it at 3200 K for 4.5 ps, cooled it to 1400 K in 9 ps and then to 100 K, and relaxed it. r²SCAN at 500 eV (PAW, Γ point, dipole correction) then relaxed it for up to 12 steps, towards 0.12 eV/Å. Atoms tagged 0 stayed where the potentials put them, and those tagged 2 moved as one body. The undoped stacks' and crystalline oxides' values were calculated beforehand in the DFT code, with the same PAW files. A threshold shift is the vacuum step of a blank, which is the same stack with a layer of HfO₂, less this stack's.", "check_against_measurements": "This method missed its check: for six elements, differences between mean shifts were 0.32 V off, where 0.25 was allowed and predicting no change gives 0.44. That supports a large change's direction, and not its size. The other quantities are unchecked. No measured shift was compared for Bi. No measured shift was compared for Ge.", "limits": "There is no silicon channel, gate metal or fixed charge, and the layer was put at the interface by hand. The potentials have no explicit long-range electrostatics. PET-MAD's energies favour large dipoles more than r²SCAN's do, so it probably exaggerates differences between layers. The slab's free faces can set its gap. The melt's height is fixed by an assumed volume for each oxide, which the added thickness mostly repeats.", "note": "This is one small glass. Its step scatters from glass to glass by 0.6 to 1.2 V, depending on the layer, so only the mean of many is a prediction. A state's shares are as the DFT code divides it among the atoms, and another division would give other shares.", "zero_of_the_shifts": "The blank only adds HfO₂ to HfO₂, which should shift nothing, yet its vacuum step lies 0.26 ± 0.05 V from that of the stack with no layer, for an unknown cause. So the zero of these shifts is unsure by about that much, and those from the blank were mostly more negative than the measured ones.", "threshold_shift_of_all_cells_V": {"mean": -0.493, "standard_error": 0.067, "cells": 128, "mean_from_the_stack_with_no_layer": -0.228}, "r2SCAN": {"vacuum_step_hafnia_less_silica_eV": -1.045, "slab_gap_eV": 2.598, "highest_filled_state_shares": {"O": 0.95, "Si": 0.0, "Hf": 0.03, "Bi": 0.0, "Ge": 0.01}, "lowest_empty_state_shares": {"O": 0.38, "Si": 0.02, "Hf": 0.0, "Bi": 0.59, "Ge": 0.0}, "threshold_shift_V": -0.057, "largest_force_left_eV_per_angstrom": 0.335, "dopants": {"Bi": {"effective_coordination_number": 2.78, "oxygen_bond_angstrom": 2.116, "share_of_its_oxygens_on_Si": 0.42, "share_of_its_oxygens_on_Hf": 0.25}, "Ge": {"effective_coordination_number": 3.94, "oxygen_bond_angstrom": 1.758, "share_of_its_oxygens_on_Si": 0.0, "share_of_its_oxygens_on_Hf": 0.57}}, "Si_O_Si_bridges": 46, "oxygens_on_one_Si": 4, "O_O_bonds": 0}, "structure_from_the_learned_potentials": {"cell_angstrom": [10.5, 10.5, 29.0], "elements": "O Si O Si O O Si Si O Si O Si O O O O Si O O O O Si Si O O O Si O O O O O Si O O O O Si O O O O Si O O Si Si Si O O O Si O O Si O O O O O O Si Si O O O O O Si Si Si Si O O O O O Hf O Hf O Hf O O O O Hf O O O Hf O O O Hf Hf O O O O O Hf O O O Hf O O O O O Hf Hf Hf Hf Hf Hf O O Hf O O O O Hf Hf O Hf O O Hf O Hf O O O O Hf Hf Hf O O O O O O O Bi O Bi Bi Ge Ge O Ge Bi O O O O O O O O Ge O", "tags": "1100011110000011101010000110011010101000100101000000110010011111111111001212111211112212122112111112212212221221121221222122121222221111221212111111111111111111111111", "positions_angstrom": [[2.614, 2.892, 17.082], [6.084, 2.77, 10.896], [5.775, 4.204, 5.334], [0.482, 7.724, 5.977], [7.397, 4.171, 7.344], [2.58, 3.529, 9.68], [5.679, 10.313, 10.694], [2.08, 8.234, 11.998], [7.077, 3.555, 11.948], [7.151, 4.893, 5.897], [1.87, 5.605, 8.213], [2.647, 4.184, 8.223], [4.549, 8.046, 6.235], [10.038, 4.964, 7.209], [6.807, 2.608, 9.438], [7.32, 5.219, 10.03], [6.419, 6.506, 9.596], [0.224, 9.252, 5.433], [7.547, 7.676, 9.503], [6.677, 8.81, 7.348], [5.711, 1.259, 11.376], [1.114, 0.074, 5.886], [10.056, 5.0, 5.578], [2.691, 8.866, 8.138], [0.391, 0.531, 7.254], [0.867, 7.142, 12.229], [3.154, 3.407, 11.184], [0.072, 7.45, 7.553], [1.223, 1.496, 5.104], [10.31, 6.223, 9.798], [0.432, 1.512, 11.854], [8.544, 4.627, 5.073], [2.794, 9.444, 9.586], [0.797, 4.043, 5.097], [2.94, 1.856, 11.718], [3.434, 2.932, 5.389], [6.869, 10.207, 9.627], [5.918, 7.465, 6.866], [4.088, 4.281, 7.488], [10.306, 6.548, 5.095], [9.16, 10.167, 16.314], [8.363, 1.619, 7.439], [0.286, 5.98, 8.233], [9.283, 3.279, 10.872], [2.669, 10.062, 5.939], [8.214, 4.471, 11.198], [9.507, 0.617, 8.061], [7.537, 9.067, 8.694], [5.611, 6.534, 8.159], [2.092, 7.518, 5.925], [8.942, 9.605, 8.166], [4.738, 3.371, 6.291], [8.487, 0.735, 11.913], [9.755, 1.123, 9.564], [7.131, 2.637, 7.828], [1.788, 3.089, 7.351], [9.247, 8.281, 11.435], [5.706, 2.26, 7.062], [6.842, 6.506, 5.929], [9.073, 5.647, 11.961], [4.31, 9.849, 10.012], [9.535, 1.665, 11.046], [5.116, 7.705, 12.145], [5.337, 6.886, 10.761], [2.506, 4.575, 12.061], [2.262, 8.171, 10.408], [5.948, 9.201, 11.903], [1.892, 0.227, 9.964], [1.797, 0.729, 11.519], [10.016, 6.836, 11.294], [1.808, 2.898, 5.713], [3.081, 8.616, 6.573], [3.169, 0.509, 15.418], [2.09, 8.992, 23.923], [1.129, 5.82, 18.097], [5.59, 8.989, 23.919], [8.752, 2.47, 16.821], [0.358, 6.795, 19.763], [9.403, 5.37, 16.907], [3.841, 2.592, 23.485], [0.339, 0.513, 18.075], [3.738, 1.296, 19.791], [2.282, 7.97, 19.678], [9.038, 2.644, 20.061], [3.843, 4.061, 22.094], [7.342, 4.06, 22.103], [5.561, 4.343, 18.317], [2.099, 6.548, 23.867], [2.099, 5.436, 20.332], [0.34, 4.064, 22.106], [7.34, 2.587, 23.489], [0.606, 1.737, 15.389], [5.561, 7.898, 19.59], [9.09, 6.548, 23.874], [0.911, 6.912, 16.413], [0.303, 1.715, 19.835], [7.377, 0.035, 18.373], [3.552, 7.867, 12.59], [5.676, 1.227, 16.496], [2.094, 3.74, 23.915], [7.344, 1.335, 21.903], [2.234, 4.088, 18.651], [3.849, 6.59, 21.909], [0.333, 1.338, 21.908], [0.209, 8.221, 18.157], [5.593, 5.179, 22.391], [0.338, 9.31, 22.109], [7.343, 6.588, 21.912], [9.702, 7.509, 15.498], [3.839, 9.31, 22.102], [9.088, 3.739, 23.923], [7.394, 1.328, 19.797], [8.864, 4.04, 18.507], [3.842, 7.841, 23.496], [8.971, 9.442, 18.403], [0.34, 7.843, 23.502], [9.09, 5.18, 22.399], [2.082, 2.632, 20.104], [5.592, 1.296, 23.855], [7.341, 7.84, 23.499], [3.839, 1.335, 21.903], [9.2, 0.139, 20.212], [7.343, 9.307, 22.104], [5.592, 6.546, 23.868], [7.295, 6.925, 19.73], [0.339, 2.592, 23.493], [5.576, 5.393, 20.287], [5.591, 10.424, 22.386], [0.342, 6.59, 21.917], [9.088, 8.991, 23.927], [2.089, 10.427, 22.392], [5.588, 3.738, 23.916], [1.909, 9.383, 18.327], [0.306, 3.315, 18.457], [2.315, 8.337, 16.682], [2.012, 0.112, 20.152], [2.089, 1.3, 23.86], [9.089, 10.427, 22.392], [3.959, 6.771, 19.838], [2.094, 5.18, 22.393], [4.265, 3.044, 19.083], [9.087, 1.297, 23.866], [3.875, 5.575, 18.201], [5.26, 9.037, 15.784], [7.269, 5.474, 18.351], [4.745, 3.634, 10.952], [5.796, 4.03, 16.353], [8.242, 9.377, 12.864], [1.808, 9.816, 12.398], [5.031, 6.979, 15.383], [1.215, 4.394, 13.716], [8.407, 6.752, 16.456], [9.95, 1.163, 16.559], [2.722, 3.094, 14.292], [4.51, 10.456, 16.437], [6.889, 2.542, 15.53], [3.702, 10.48, 18.059], [7.002, 6.435, 15.535], [7.004, 2.977, 18.729], [9.294, 5.398, 20.076], [9.038, 7.969, 20.004], [1.836, 5.889, 14.997], [7.875, 7.848, 17.756], [5.876, 7.142, 13.404], [2.36, 2.051, 15.619], [5.539, 0.546, 20.315]]}, "structure_after_r2SCAN": {"cell_angstrom": [10.5, 10.5, 29.0], "elements": "O Si O Si O O Si Si O Si O Si O O O O Si O O O O Si Si O O O Si O O O O O Si O O O O Si O O O O Si O O Si Si Si O O O Si O O Si O O O O O O Si Si O O O O O Si Si Si Si O O O O O Hf O Hf O Hf O O O O Hf O O O Hf O O O Hf Hf O O O O O Hf O O O Hf O O O O O Hf Hf Hf Hf Hf Hf O O Hf O O O O Hf Hf O Hf O O Hf O Hf O O O O Hf Hf Hf O O O O O O O Bi O Bi Bi Ge Ge O Ge Bi O O O O O O O O Ge O", "tags": "1100011110000011101010000110011010101000100101000000110010011111111111001212111211112212122112111112212212221221121221222122121222221111221212111111111111111111111111", "positions_angstrom": [[4.108, 3.032, 16.684], [6.122, 2.757, 10.905], [5.775, 4.204, 5.334], [0.482, 7.724, 5.977], [7.397, 4.171, 7.344], [2.604, 3.468, 9.643], [5.712, 10.315, 10.702], [2.238, 8.155, 12.026], [7.113, 3.569, 11.939], [7.151, 4.893, 5.897], [1.87, 5.605, 8.213], [2.647, 4.184, 8.223], [4.549, 8.046, 6.235], [10.038, 4.964, 7.209], [6.833, 2.608, 9.434], [7.404, 5.212, 10.008], [6.463, 6.483, 9.594], [0.224, 9.252, 5.433], [7.565, 7.674, 9.49], [6.677, 8.81, 7.348], [5.765, 1.252, 11.394], [1.114, 0.074, 5.886], [10.056, 5.0, 5.578], [2.691, 8.866, 8.138], [0.391, 0.531, 7.254], [1.016, 7.065, 12.202], [3.187, 3.339, 11.14], [0.072, 7.45, 7.553], [1.223, 1.496, 5.104], [10.343, 6.193, 9.798], [0.44, 1.4, 11.89], [8.544, 4.627, 5.073], [2.859, 9.414, 9.597], [0.797, 4.043, 5.097], [2.945, 1.802, 11.701], [3.434, 2.932, 5.389], [6.896, 10.211, 9.626], [5.918, 7.465, 6.866], [4.088, 4.281, 7.488], [10.306, 6.548, 5.095], [10.673, 10.198, 16.07], [8.363, 1.619, 7.439], [0.286, 5.98, 8.233], [9.309, 3.205, 10.867], [2.669, 10.062, 5.939], [8.284, 4.435, 11.178], [9.507, 0.617, 8.061], [7.537, 9.067, 8.694], [5.611, 6.534, 8.159], [2.092, 7.518, 5.925], [8.942, 9.605, 8.166], [4.738, 3.371, 6.291], [8.498, 0.688, 11.926], [9.786, 1.089, 9.564], [7.131, 2.637, 7.828], [1.788, 3.089, 7.351], [9.337, 8.184, 11.477], [5.706, 2.26, 7.062], [6.842, 6.506, 5.929], [9.179, 5.555, 11.969], [4.357, 9.923, 9.95], [9.554, 1.589, 11.063], [5.262, 7.664, 12.188], [5.423, 6.827, 10.804], [2.489, 4.523, 11.958], [2.49, 8.103, 10.441], [5.968, 9.186, 11.884], [1.878, 0.129, 9.991], [1.818, 0.65, 11.538], [10.124, 6.758, 11.332], [1.808, 2.898, 5.713], [3.081, 8.616, 6.573], [4.771, 0.698, 15.009], [3.621, 9.06, 23.603], [2.518, 5.904, 17.77], [7.121, 9.058, 23.599], [10.303, 2.531, 16.48], [1.866, 6.901, 19.462], [10.665, 5.336, 16.377], [5.372, 2.661, 23.165], [1.924, 0.636, 17.753], [5.269, 1.401, 19.493], [3.828, 8.052, 19.378], [10.537, 2.732, 19.712], [5.374, 4.13, 21.774], [8.873, 4.129, 21.783], [7.069, 4.423, 18.015], [3.63, 6.617, 23.548], [3.621, 5.511, 19.992], [1.871, 4.133, 21.786], [8.871, 2.656, 23.17], [2.125, 1.7, 15.063], [7.078, 7.938, 19.222], [10.621, 6.616, 23.554], [2.524, 7.115, 16.155], [1.802, 1.81, 19.518], [8.85, 0.088, 18.06], [3.714, 7.803, 12.655], [7.223, 1.477, 16.103], [3.625, 3.809, 23.595], [8.875, 1.404, 21.584], [3.72, 4.168, 18.31], [5.38, 6.658, 21.589], [1.864, 1.407, 21.588], [1.78, 8.38, 17.882], [7.124, 5.248, 22.071], [1.869, 9.379, 21.789], [8.874, 6.657, 21.592], [11.341, 7.636, 15.229], [5.37, 9.378, 21.782], [10.619, 3.808, 23.603], [8.912, 1.399, 19.464], [10.366, 4.131, 18.147], [5.373, 7.91, 23.176], [10.452, 9.502, 18.056], [1.871, 7.912, 23.183], [10.621, 5.249, 22.079], [3.592, 2.713, 19.759], [7.122, 1.365, 23.535], [8.871, 7.909, 23.179], [5.37, 1.404, 21.583], [10.729, 0.22, 19.864], [8.873, 9.376, 21.785], [7.123, 6.614, 23.549], [8.82, 6.981, 19.423], [1.87, 2.661, 23.173], [7.075, 5.44, 19.963], [7.122, 10.492, 22.066], [1.873, 6.659, 21.597], [10.619, 9.06, 23.607], [3.62, 10.496, 22.072], [7.119, 3.806, 23.596], [3.469, 9.515, 18.069], [1.811, 3.404, 18.12], [3.984, 8.456, 16.436], [3.566, 0.192, 19.845], [3.62, 1.369, 23.54], [10.62, 10.496, 22.073], [5.469, 6.83, 19.528], [3.624, 5.249, 22.073], [5.755, 3.124, 18.723], [10.617, 1.366, 23.546], [5.361, 5.658, 17.872], [6.785, 9.267, 15.441], [8.77, 5.536, 18.074], [4.77, 3.592, 10.902], [7.368, 4.321, 16.005], [8.299, 9.27, 12.907], [1.943, 9.743, 12.41], [6.504, 7.147, 15.447], [2.151, 4.421, 14.019], [9.927, 6.893, 15.971], [11.471, 1.194, 16.257], [3.935, 3.295, 13.907], [6.059, 10.697, 16.108], [8.459, 2.806, 15.176], [5.23, 10.668, 17.706], [8.558, 7.028, 14.871], [8.511, 3.035, 18.351], [10.818, 5.478, 19.739], [10.548, 8.042, 19.679], [3.311, 5.962, 14.803], [9.42, 7.858, 17.395], [6.272, 7.174, 13.324], [3.864, 2.173, 15.217], [7.064, 0.641, 19.993]]}, "run_times": ["melt and quench of 2 cells with the learned potential PET-MAD, 64 runs (166 atoms): 2,166 to 7,622 s each on 4 vCPUs (AMD EPYC, Intel Xeon).", "r²SCAN relaxation, 128 runs (166 atoms): 136 to 1,329 s each on 16 vCPUs (AMD EPYC, Intel Xeon).", "HSE06 single point, 4 runs (166 atoms): 404 to 640 s each on 16 vCPUs (AMD EPYC, Intel Xeon)."]}